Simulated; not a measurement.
{"formula": "SbTeSe", "space_group": "C2/m", "property": "plasma frequency and Fermi velocity", "method": {"name": "r²SCAN+rVV10", "program": "The DFT code and BoltzTraP2 26.3.1", "known_error": "In our tests on 28 metals, its plasma frequencies missed the measured ones by 13% in the median and were mostly too high, most of all in the magnets Fe and FeSn, at 1.7 and 2.6 times the measured."}, "caution": "Some of these results are doubtful; see the notes after them.", "values": {"plasma_frequency_eV": null, "rms_fermi_velocity_1e5_m_per_s": null, "resistivity_times_mean_free_path_1e-16_ohm_m2": null}, "structure": {"cell": {"a": 14.282, "b": 4.186, "c": 6.737, "beta": 114.72}, "sites": [["Sb", "4i", 0.2295, 0, 0.2387], ["Te", "4i", 0.4181, 0, 0.0624], ["Se", "4i", 0.1349, 0, 0.4889]], "relaxed_in": "r²SCAN+rVV10", "starting_structure": "a calculated one from the Alexandria database"}, "ground_state": {"method": "r²SCAN+rVV10", "program": "dft", "energy_above_hull_meV_per_atom": 48, "magnetic_order": "none"}, "notes_on_the_results": {"notes": ["BoltzTraP2 interpolated the bands from 6898 irreducible k-points. The sums over the Fermi surface are at 300 K, without spin–orbit coupling. The plasma frequency is Drude's, unscreened. All electrons are taken to have one mean free path λ, which isn't calculated. Correlations that make electrons heavier are left out. The figures below failed a check, so they are only a guide, and aren't given as values.", "The plasma frequency is 0.36 eV at 24° from a, 0.19 at 24° from the normal to the ab plane and 0.18 along b, with a root mean square of 0.26. The root-mean-square velocity is 2.57 × 10⁵ m/s.", "The resistivity times λ is 1300 × 10⁻¹⁶ Ω m² at 22° from a, 3400 at 22° from the normal to the ab plane and 3600 along b, with a harmonic mean of 2200. A product of over 999 isn't given as a value, since it is only rough, and the k-mesh's noise can make it far too low.", "With under 0.02 states per eV and atom at the Fermi level the sums are unsure, since the k-meshes may miss or misjudge such small pockets of carriers. The valence and conduction bands overlap by next to nothing, if at all, so the number of carriers depends strongly on the temperature.", "A plasma frequency under 0.2 eV may be mostly the k-mesh's noise.", "The remaining notes are on the crystal's structure and ground state.", "The ground state's bands, in r²SCAN+rVV10, touch or overlap only slightly, and that functional can close a real gap."]}, "run_times": {"this_property": ["r²SCAN+rVV10 single point with band energies, 11 runs (6 atoms, 135 k-points): from 7 s (bands at 121 k-points) to 43 s (bands at 2,299 k-points) on 16 vCPUs (AMD EPYC), summing to 3.4 min.", "BoltzTraP2, band interpolation and Boltzmann transport, 4 runs (6 atoms, 3 bands): from 3 s (121 irreducible k-points) to 28 s (2,436 irreducible k-points) on 4 vCPUs (AMD EPYC), summing to 38 s.", "BoltzTraP2, band interpolation and Boltzmann transport (6 atoms, 3 bands, 6,898 irreducible k-points): 2.0 min on 32 vCPUs (AMD EPYC).", "Together these used 2.0 vCPU-hours."]}}